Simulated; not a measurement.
{"formula": "Y10Mn13C18", "space_group": "I-43m", "property": "a calculation that gave no result", "of": {"calculation": "the Raman spectrum"}, "method": {"name": "the Raman spectrum, for the crystal as relaxed in r²SCAN", "program": "dft"}, "notes": ["The remaining notes are on the crystal's structure and ground state.", "A non-collinear magnetic order, of which none was calculated, may be lower.", "r²SCAN can give a metal moments that are too large, or that the real one lacks, and can choose the wrong order."], "caution": "The crystal's structure or ground state is in some doubt; see the notes after the results.", "structure": {"cell": {"a": 10.17}, "sites": [["Y", "8c", 0.2053, 0.2053, 0.2053], ["Y", "12d", 0.25, 0.5, 0], ["Mn", "2a", 0, 0, 0], ["Mn", "24g", 0.0782, 0.0782, 0.7377], ["C", "12e", 0.4317, 0, 0], ["C", "24g", 0.2428, 0.2428, 0.4613]], "relaxed_in": "r²SCAN", "starting_structure": "a calculated one from the Materials Project"}, "ground_state": {"method": "r²SCAN", "program": "dft", "energy_above_hull_meV_per_atom": 0, "magnetic_order": "ferrimagnetic", "kind_of_order_is_decided_in_this_method": false}, "notes_on_the_results": {"notes": ["It was stopped before it finished.", "The remaining notes are on the crystal's structure and ground state.", "The magnetic order is undecided, since most of the net moment is that of Mn spins, alone or in chains or layers, on which the other spins' couplings largely cancel, and no order was obtained that differs only in that these alternate.", "In its magnetic order, a distortion shifts atoms by up to 0.06 Å, which is averaged out in the structure that is given."]}, "run_times": {"this_calculation": ["r²SCAN finite-difference Γ-point phonons with their ground state, unfinished (41 atoms, 6×6×6 k-mesh, spin-polarised): 20 h on 16 vCPUs (Intel Xeon)."]}}